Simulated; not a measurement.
{"formula": "K2Te", "space_group": "Fm-3m", "property": "point defect", "of": {"defect": "I on Te's site"}, "method": {"name": "r²SCAN+rVV10 supercell at one k-point, searched from several starting structures in PBEsol, corrected for its size, and set against HSE06's band edges", "program": "VASP 6.6.1, with our DFT code for the band edges and the permittivity, and pydefect 0.10.1 for the correction"}, "notes": ["Charges from +1 to −1 were calculated, in a supercell of 48 atoms whose images lie 14.1 Å apart. There, at one mean-value k-point, away from Γ, VASP relaxed nine defect structures with PBEsol, and then, with r²SCAN+rVV10, the best at each charge that the defect held. A relaxation stops, often at its first step in the second functional, once it is predicted to gain under 4 meV more in the first or 8 meV in the second, and that gain is counted. One that runs out of steps may have up to 50 meV left. The size correction (after Kumagai and Oba) uses a static permittivity of 5.4.", "The remaining notes are on the crystal's structure and ground state.", "The gap in r²SCAN+rVV10 is typically 20 to 30% too narrow, by our tests.", "With spin–orbit coupling a gap in r²SCAN+rVV10 is usually too narrow, so it needn't be nearer the real one than the gap without."], "caution": "Some of these results are doubtful; see the notes after them.", "values": {"host_band_gap_eV": 2.99, "stable_charges": [1, 0], "transition_levels": [{"charges": "+1/0", "above_valence_band_eV": 2.85, "below_conduction_band_eV": 0.14, "kind": "shallow donor"}], "formation_energy_with_fermi_level_at_valence_band_top_eV": {"+1": -2.03, "0": 0.82}, "formation_energy_with_fermi_level_in_mid_gap_eV": -0.53, "growth_for_these_energies": {"favours_the_defect": "most", "chemical_potentials_from_elements_at_0_K_eV": {"I": -3.39, "Te": -3.62}, "in_equilibrium_with": ["elemental K", "solid KI from the Materials Project"]}}, "structure": {"cell": {"a": 8.12}, "sites": [["K", "8c", 0.25, 0.25, 0.25], ["Te", "4a", 0, 0, 0]], "relaxed_in": "r²SCAN+rVV10", "starting_structure": "a measured one from the Crystallography Open Database"}, "ground_state": {"method": "r²SCAN+rVV10", "program": "our DFT code", "energy_above_hull_meV_per_atom": 0, "magnetic_order": "none"}, "notes_on_the_results": {"notes": ["Aligned by the mean electrostatic potential, HSE06's valence-band top lies 0.28 eV below r²SCAN+rVV10's, and its conduction-band bottom 0.20 eV above r²SCAN+rVV10's, whose gap is 2.52 eV with the supercell's settings. These values leave out spin–orbit coupling, which narrows the ground state's gap by 0.21 eV. Unless it is said below, a deep level stays put while those edges move, so its depth changes by that edge's shift.", "The level (+1/0) is shallow: no deeper state of its electron was found by a search that began in PBEsol, and a hydrogen-like model with a calculated band mass of 0.31 free-electron masses binds it by roughly 0.14 eV.", "At a charge of +1, it has 8 K at 3.69 Å, where Te had 8 K at 3.52 Å.", "At a charge of −1 the extra electrons spread widely from each of the search's usual starting structures that settled in PBEsol, whose conduction band lies too low. So three distorted starting structures were relaxed again at a k-point where that band lies 0.80 eV higher. None gave a settled structure with those electrons localised in the gap. A DX centre isn't ruled out.", "I₂ is taken as no richer than at 1000 K and 1 bar, and all else is at 0 K. With the Fermi level less than 2.03 eV above the valence-band top its energy is below zero, so it would form until it had pushed the Fermi level back.", "Only the nearest neighbours are listed, so longer bonds may be left out. HSE06 often makes so wide a gap too narrow, by a few tenths of an eV or, in the widest, by over 2 eV, so levels may lie further from one edge or both than is given, and one just inside the true gap may be missed. The edges' error also passes into the formation energies of charged states, and of those with a shallow or localised carrier.", "Another form of this crystal is 1 meV per atom lower, so this one may be unstable to a distortion that this supercell can't hold."], "on_the_method": {"known_error": "Twenty donors' levels were 0.15 eV from measured ones on average, but the seven deeper than 0.1 eV were 0.4 off and the worst 1.4; formation energies were 0.5 eV off for Schottky and Frenkel pairs, nearly all in halides, and a like calculation of neutral oxygen vacancies was 0.8 eV off."}}, "run_times": {"this_property": ["Our DFT code, r²SCAN single point, 2 runs (3 atoms): 4 s (4×4×4 k-mesh) and 4 s (7×7×7 k-mesh) on 4 vCPUs (AMD EPYC).", "Our DFT code, r²SCAN single point with band energies, 2 runs (3 atoms, 4×4×4 k-mesh): 3 s (bands at 12 k-points) and 4 s (bands at 33 k-points) on 4 vCPUs (AMD EPYC).", "Our DFT code, HSE06 single point with band energies (3 atoms, 4×4×4 k-mesh, bands at 1 k-point): 10 s on 16 vCPUs (AMD EPYC).", "Our DFT code, r²SCAN single point with band energies (3 atoms, 5×5×5 k-mesh, bands at 4 k-points): 5 s on 4 vCPUs (AMD EPYC).", "Our DFT code, r²SCAN DFPT Γ-point phonons, permittivity and Born charges with their ground state (3 atoms, 5×5×5 k-mesh, further k-points of its own for the field's response): 17 s on 4 vCPUs (AMD EPYC).", "pydefect, finite-size charge corrections, 8 runs: 2 to 3 s each on 4 vCPUs, summing to 17 s.", "Its runs, timed or not, include those on the perfect crystal, and any on an element, but not those behind its hull of competing phases."]}}